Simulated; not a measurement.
{"formula": "CaScGa2", "space_group": "P4/mmm", "property": "orbital make-up of the electronic states", "method": {"name": "r²SCAN, with Löwdin's projections of the states", "program": "our DFT code", "known_error": "In our tests on 61 crystals, our DFT code and VASP agreed within 0.05 eV on a centre and 1 point on a share nine times in ten, but another choice of orbitals often changes a share by 10 to 60% of itself, and typically moves a centre by 0.1 eV, or by 0.3 for an early metal's d and 0.7 for a metal's p."}, "notes": ["Our DFT code projects the states on free atoms' orbitals, made orthogonal by Löwdin's method, and our own script averages over energy, so counts and shares are approximate.", "A shell's centre is the mean energy of the middle 80% of its filled states, over all its element's atoms, and its marks are the means around their 10% and 90% points. Its count includes its share of the bonds, so a formally empty shell has one too.", "Energies are from the Fermi level, and states are counted down to −17 eV. A shell may have gaps between its marks, so its centre is a mean and needn't be a level. Weight in a distant band can pull a mark far out, and the centre too.", "Densities of states are of both spins, and are converged to about 5%, except beside narrow peaks and in dips. Those at the Fermi level are averaged over about 0.1 eV, so beside a steep edge they take in its tail.", "The rest of the states lies in shells that aren't named, such as most elements' outer s, or in no orbital, as between the atoms. Most metals' empty p shells aren't projected on, so their neighbours' counts and shares take in part of that weight.", "The empty d shell of Ca is projected on for the shares, and not for the counts.", "The d shells of Ca and Sc are wide enough to take in part of the neighbours' states, so their weight in the filled states and at the Fermi level can be too high."], "values": {"filled_shells": {"Sc 3d": {"electrons_per_atom": 1.9, "centre_eV": -1.96, "lower_mark_eV": -6.0, "upper_mark_eV": -0.2}, "Ga 4s": {"electrons_per_atom": 1.4, "centre_eV": -6.28, "lower_mark_eV": -8.0, "upper_mark_eV": -2.9}, "Ga 4p": {"electrons_per_atom": 2.6, "centre_eV": -2.16, "lower_mark_eV": -5.5, "upper_mark_eV": -0.6}}, "states_at_the_fermi_level_per_eV_per_atom": 0.48, "mean_states_per_eV_per_atom_in_ranges_from_the_fermi_level": {"−1.5 to 0 eV": 0.46, "−0.3 to 0 eV": 0.49, "0 to 0.3 eV": 0.49, "0 to 1.5 eV": 0.79}, "shares_at_the_fermi_level_percent": {"Sc 3d": 38, "Ga 4p": 36, "Ca 3d": 17, "Ga 4s": 4, "the rest": 4}, "states_at_the_fermi_level_per_eV_per_atom_of_its_element": {"Ca 3d": 0.33, "Sc 3d": 0.73, "Ga 4s": 0.043, "Ga 4p": 0.35}}, "structure": {"cell": {"a": 3.497, "c": 6.952}, "sites": [["Ca", "1a", 0, 0, 0], ["Sc", "1b", 0, 0, 0.5], ["Ga", "2h", 0.5, 0.5, 0.283]], "relaxed_in": "r²SCAN", "starting_structure": "a calculated one from the Alexandria database"}, "ground_state": {"method": "r²SCAN", "program": "our DFT code", "energy_above_hull_meV_per_atom": 52, "magnetic_order": "none"}, "notes_on_the_results": {"notes": ["Within 1.5 eV of the Fermi level the density of states, per eV and atom and averaged over about 0.1 eV, is highest (1.20) at +1.20 eV. Within 1.5 eV of the Fermi level it is lowest (0.39) at −0.65 eV."]}, "run_times": {"this_property": ["Our DFT code, r²SCAN single point with density of states, 2 runs (4 atoms, 500 k-points, 3,610-point k-mesh for the density of states): 18 s each on 4 vCPUs (AMD EPYC).", "Of these, the runs added for the analysis of the shells (methods run: r²SCAN) used 72 vCPU-seconds.", "Of these, the runs added for the analysis of the Fermi level (methods run: r²SCAN) used 72 vCPU-seconds.", "A calculation may also rest on runs that weren't added for it."]}}